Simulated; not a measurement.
{"step": "Ir(acac)3* → Ir(acac)2* + acac*", "covered_by": "H*, 10 in the cell, or 5.5 a nm²", "abbreviations": {"acac": "acetylacetonate, C5H7O2"}, "face": "Ir(211)", "about": "Part of a network of reactions for the thermal atomic layer deposition of Ir on itself. The slab was cut from the crystal at rev-vdW-DF2's lattice (a = 3.859 Å), and is 8.5 Å thick, with its lowest 50% of atoms held. It has (111) terraces three atoms wide, between (100) steps. In rev-vdW-DF2's tests of this slab with Cl, CO and an adatom, a finer k-mesh than the energies' moved an energy of adsorption by up to 0.008 eV (0.4%), a wider cell (where the site was the same) by 0.009 eV (0.5%), and more held layers by 0.02 eV (1.2%), where the percentages are of those energies' mean size.", "method": "Plane-wave PAW DFT in our DFT code. rev-vdW-DF2 made the structures and vibrations, from starts that learned potentials proposed, and r²SCAN+rVV10, optB88-vdW and RPBE are single points on those structures. optB88-vdW is close kin to rev-vdW-DF2, so their agreement shows little. RPBE has no dispersion, so it binds large fragments too weakly, to the slab and to each other. A star marks what is adsorbed. Energies are electronic, with no zero-point energy unless they say so. PET-MAD ran with D3 dispersion. The slab is Ir120, with its lowest 60 atoms held, in a cell of 1.82 nm² by 30 Å, with a dipole correction. Its k-mesh is 2×2 shifted for structures and 2×2 shifted for energies, which are extrapolated from a Gaussian smearing of 0.2 eV. Each energy had a search for lower electronic states. rev-vdW-DF2's also tested for a magnet, and the other methods have spin only where it found one. In a bond or a structure the slab's atoms are marked (s) and the layer's (l), and z is from the slab's highest atom under the layer alone. Atoms count as bonded within 1.22 times the sum of their covalent radii plus 0.1 Å, and hollows of different stacking aren't told apart. Wavenumbers are with the slab held still, so by the reduced mass the stretch of a bond to one of its atoms is too low, by up to about half where that atom is much the lighter. The layer is held still too, so the stretch of a heavy atom's bond to one of its light atoms can be several times too low. The layer's copies are spectators, and whatever the equation names is added to them. Every structure has that same count, which stay whole on the slab but are arranged anew, and its energy is taken against the layer alone, as its own search arranged it, which needn't be the lowest way. What is added can squeeze the spectators into the rest of a small cell, which can cost more than on a wide face at this coverage. Only a metal atom that is added, bare or in a complex, may bond to spectators, and not if one of its ligands is their like. Any other bond to one counts as another species, and so as another step. Whether such a layer would form, or last at a process's temperature, isn't tested here. Each reactant and product is at its lowest found, in a cell of its own with the whole layer. But Ir(acac)3* was sought by landing the free molecule, so a lower form may lie behind a barrier. A path may pass through such a form, and the values still count from the given one.", "the_layer_alone_in_rev-vdW-DF2": {"copies_by_their_bonds": {"H to 2 Ir": 10}}, "search": "The learned potential PET-MAD began 32 scans, tried tops in 160 further arrangements of the spectators, and refined the lowest. DFT tried 3 of its lowest paths, and a lower one may exist. Moves between sites, of the spectators too, are taken to be faster than the step.", "known_errors": ["Against 15 barriers of small molecules on Ru, Rh, Ir and NiAl, derived from measurements (three are those of functionals that match molecular beams, one of them RPBE), the mean absolute error was 0.41 eV (46% of the mean size) in rev-vdW-DF2, 0.50 (55%) in r²SCAN+rVV10, 0.35 (39%) in optB88-vdW and 0.16 (18%) in RPBE. On average rev-vdW-DF2 put the 7 from the gas 0.56 eV (77%) too low, the 5 splittings on the surface 0.29 eV (31%) too low and the 3 recombinations 0.28 eV (22%) too high. In rev-vdW-DF2, 29 differences between them of over 0.2 eV (0.87 on average) were 58% off, and 86% had the right sign. So rev-vdW-DF2 missed our pass mark (0.2 eV and 25%, with differences under 50% off and 85% right in sign). RPBE met it. Trends between faces are barely tested. No measured case had a halogen, a precursor or a large ligand, or was on Mo or a silicide.", "In all 26 whole reactions that were checked against tabulated enthalpies (of metal halides, carbonyls and RuO₄), all four methods put the way from the gaseous precursor to the film too far uphill, by a mean 1.6 to 1.9 eV a molecule (47% to 57% of the mean size). Their spread doesn't show this error, and how it's shared among the steps is unknown.", "That check is of clean faces. Among spectators only two values were checked, water's binding among O on Ru and CO's barrier to burning among O on Rh (with 0.44 of a layer, against the measured 0.5), and the mean absolute error was 0.18 eV (20% of the mean size) in rev-vdW-DF2, 0.33 (37%) in r²SCAN+rVV10, 0.18 (21%) in optB88-vdW and 0.27 (30%) in RPBE. These are too few for a pass.", "A lower arrangement may exist. A fragment that is no step's reactant has seldom had such a start.", "Of 161 random states and tops on covered faces, a search twice as long from another seed found one lower by over 0.1 eV for 29 (18%), by 1.12 eV at most, and only a higher one for 25. It found one for 1 of the 2 that had none.", "In 14 random cases with no spin in the narrower cells, VASP's r²SCAN+rVV10 gave the saddles' heights over their two ends within 0.008 eV of this program's on average (1.0% of their mean size), and 0.04 eV at worst."], "outcome": "The top is a saddle that was converged on DFT's forces, with a negative curvature along its mode. DFT relaxations from its two sides gave the structures before and after it. Those could stop at 0.05 eV/Å, so either may be a shelf and no true minimum. It's the highest point of a path of several stages, not all of which DFT followed.", "top_above_the_reactants_eV": {"covered": {"rev-vdW-DF2": 1.21, "r²SCAN+rVV10": 1.27, "optB88-vdW": 1.21, "RPBE": 1.52, "range": "0.31 eV, 24% of their mean size (0.06 eV without RPBE)"}, "clean": {"rev-vdW-DF2": 1.22, "r²SCAN+rVV10": 1.22, "optB88-vdW": 1.21, "RPBE": 1.51}}, "top_above_the_free_molecule_eV": {"covered": {"rev-vdW-DF2": -0.74, "r²SCAN+rVV10": -1.45, "optB88-vdW": -0.8, "RPBE": 2.64, "range": "4.09 eV, 291% of their mean size (0.71 eV without RPBE)", "signs": "differ, but only by RPBE's"}, "clean": {"rev-vdW-DF2": -2.01, "r²SCAN+rVV10": -2.77, "optB88-vdW": -2.12, "RPBE": 1.17}}, "rise_of_the_top_from_the_clean_face_eV": {"rev-vdW-DF2": 1.27, "r²SCAN+rVV10": 1.32, "optB88-vdW": 1.32, "RPBE": 1.47, "range": "0.20 eV, 15% of their mean size (0.05 eV without RPBE)", "signs": "agree"}, "rates": {"about": "By transition-state theory, at kT/h over the highest in free energy of the top and the two sides, with no tunnelling, diffusion or count of equivalent paths. Where two fragments meet, a constant is per site, and is to be multiplied by both coverages. The adsorbate's atoms vibrate harmonically on a rigid slab, with imaginary modes and those under 50 cm⁻¹ raised to that, which understates the entropy of what is loosely bound. They leave out the layer's own vibrations and the entropy of its arrangements. The products apart have no energy here, so no rise to them is counted.", "°C": [200, 300, 400], "forward": {"rev-vdW-DF2_zero_point_change_to_the_top_eV": -0.12, "rev-vdW-DF2_prefactor_over_the_top_at_300_°C_per_s": "1.1e+14", "log10_rate_constant_per_s": {"rev-vdW-DF2": [2.3, 4.5, 6.0], "r²SCAN+rVV10": [1.6, 3.9, 5.5], "optB88-vdW": [2.3, 4.4, 5.9], "RPBE": [-1.0, 1.7, 3.7], "range": [3.3, 2.8, 2.3], "range_without_RPBE": [0.7, 0.6, 0.5]}}, "from_the_gas": {"about": "Of an ideal gas that is trapped at every collision, and then either leaves or takes this step, on 15 sites a nm². It assumes a free way to where the path begins, which may be a ready hole in the layer, so the real chance may be orders of magnitude lower.", "collisions_per_site_and_s_at_10_Pa": [3600.0, 3300.0, 3100.0], "log10_chance_per_collision_if_the_way_in_is_free": {"rev-vdW-DF2": [0.0, -0.4, -1.2], "r²SCAN+rVV10": [0.0, 0.0, 0.0], "optB88-vdW": [0.0, -0.2, -0.8], "RPBE": [-34.8, -29.9, -26.5], "range": [34.8, 29.9, 26.5], "range_without_RPBE": [0.0, 0.4, 1.2]}}}, "in_rev-vdW-DF2": {"apart": {"Ir(acac)3*": "C to 1 Ir (×3); O to 1 Ir"}, "along_the_path": {"before": {"eV_against_the_top_on_the_structures_mesh": -0.65, "parting_Ir1–O7_Å": 2.04, "bonded": "Ir to 2 Ir; C to 1 Ir (×3); O to 1 Ir"}, "top": {"eV_against_the_top_on_the_structures_mesh": 0.0, "parting_Ir1–O7_Å": 2.72, "bonded": "Ir to 3 Ir; C to 1 Ir (×3); O to 1 Ir"}, "after": {"eV_against_the_top_on_the_structures_mesh": -0.6, "parting_Ir1–O7_Å": 4.39, "bonded": "Ir to 3 Ir; O to 1 Ir (×2); C to 2 Ir; H to 1 Ir; C to 1 Ir (×2)"}}, "at_the_top": {"bonds_to_the_slab_Å": {"Ir1–Ir(s)": [2.69, 2.88, 2.98], "C8–Ir(s)": [2.13], "C20–Ir(s)": [2.18], "O21–Ir(s)": [2.07], "C22–Ir(s)": [2.19]}, "own_bonds_Å": {"C2–C6": 1.51, "C6–O7": 1.23, "C6–C8": 1.51, "C8–H9": 1.15, "C8–C10": 1.52, "C10–C11": 1.51, "C10–O15": 1.22, "C16–C20": 1.5, "Ir1–O21": 2.09, "C20–O21": 1.39, "C20–C22": 1.45, "C22–C24": 1.43, "C24–C25": 1.5, "Ir1–O29": 2.01, "C24–O29": 1.27, "C30–C34": 1.5, "Ir1–O35": 2.05, "C34–O35": 1.28, "C34–C36": 1.39, "C36–C38": 1.4, "C38–C39": 1.5, "Ir1–O43": 2.02, "C38–O43": 1.29}, "bader_charge_e": -0.07, "bader_charges_e": {"Ir1": 1.09, "C2": -0.01, "C6": 0.95, "O7": -1.09, "C8": -0.2, "C10": 0.98, "C11": -0.01, "O15": -1.11, "C16": 0.04, "C20": 0.43, "O21": -0.94, "C22": -0.1, "C24": 0.76, "C25": 0.01, "O29": -1.01, "C30": 0.02, "C34": 0.73, "O35": -1.02, "C36": -0.03, "C38": 0.72, "C39": 0.02, "O43": -1.02}, "work_function_eV": {"the_layer_alone": 5.71, "with_it": 4.3}, "wavenumbers_cm-1": "81i 31 38 42 47 51 60 71 78 85 96 98 100 103 112 115 137 154 158 172 175 177 190 200 213 220 225 242 247 254 259 265 274 293 342 348 387 406 420 441 452 458 472 529 536 540 575 585 596 612 622 644 667 681 772 777 806 849 850 904 926 927 946 953 973 974 993 998 999 1001 1012 1013 1015 1016 1053 1106 1126 1142 1191 1192 1202 1243 1259 1316 1328 1336 1342 1343 1350 1378 1389 1399 1405 1409 1411 1413 1414 1416 1417 1421 1423 1433 1440 1471 1522 1527 1627 1665 2377 2918 2923 2932 2938 2947 2955 2980 2989 2995 3005 3008 3015 3030 3030 3041 3043 3050 3050 3054 3115", "to_the_nearest_spectators_Å": ["H41–H(l) 2.13", "H9–H(l) 2.22", "H40–H(l) 2.25"], "structure_Å": "Ir1 0.00 0.00 1.87; C2 0.56 -4.92 3.00; H3 0.76 -5.69 2.24; H4 1.19 -5.14 3.88; H5 -0.50 -4.93 3.28; C6 0.94 -3.55 2.47; O7 0.15 -2.62 2.55; C8 2.35 -3.38 1.94; H9 2.83 -4.43 1.89; C10 3.27 -2.66 2.92; C11 4.76 -2.71 2.66; H12 5.04 -3.42 1.87; H13 5.10 -1.71 2.35; H14 5.26 -2.96 3.60; O15 2.81 -2.11 3.91; C16 3.51 2.55 2.31; H17 3.69 3.63 2.19; H18 4.23 2.01 1.69; H19 3.67 2.27 3.37; C20 2.10 2.20 1.91; O21 1.92 0.82 1.94; C22 1.02 3.11 2.22; H23 1.34 4.10 2.55; C24 -0.34 2.82 2.55; C25 -1.23 3.93 3.04; H26 -1.09 4.05 4.12; H27 -2.28 3.70 2.83; H28 -0.95 4.88 2.54; O29 -0.92 1.68 2.49; C30 0.55 -0.69 6.10; H31 -0.13 -1.00 6.90; H32 1.37 -1.42 6.00; H33 1.00 0.28 6.35; C34 -0.15 -0.61 4.77; O35 0.59 -0.15 3.83; C36 -1.48 -1.00 4.63; H37 -2.00 -1.32 5.53; C38 -2.22 -1.06 3.44; C39 -3.64 -1.54 3.55; H40 -4.31 -0.93 2.94; H41 -3.70 -2.57 3.15; H42 -3.98 -1.55 4.59; O43 -1.84 -0.76 2.24; Ir(s) -0.62 1.17 -0.69; Ir(s) -0.06 -1.50 -0.70; Ir(s) 1.86 0.26 -0.05; Ir(s) 2.33 -2.44 0.03; Ir(s) 1.29 2.98 0.05; H(l) -4.20 -2.38 1.09; H(l) 3.51 -6.38 1.09; H(l) -4.77 0.35 1.14"}}, "notes": ["On the clean face, the reactants are still whole on both sides of the saddle, so it only changes how they're bound.", "The two faces' tops are bound in unlike ways, so their difference includes a change of path.", "In RPBE the reactant lies above the free molecule at this structure, so barriers and rates from that state mean little there."], "doubts": ["The barrier to getting through the layer from the gas has no estimate here, and may be what limits this step."], "run_times": ["a search for a fragment's layers with the learned potential PET-MAD (163 atoms): 3,599 s on 16 vCPUs (AMD EPYC).", "anneals by molecular dynamics, and relaxations with a learned potential, and not DFT (130 atoms): 64 s on one shared H100.", "relaxations with a learned potential, and not DFT (130 atoms): 1 s on one shared H100.", "rev-vdW-DF2 relaxation of a slab in our DFT code, 4 runs (130 atoms): 131 to 173 s each on 16 vCPUs (AMD EPYC).", "rev-vdW-DF2 single point on a slab in our DFT code, with a search for lower electronic states, 4 runs (130 to 173 atoms): 92 to 533 s each on 16 vCPUs (AMD EPYC).", "a search for a fragment's poses with the learned potential PET-MAD (163 atoms): 3,095 s on 16 vCPUs (AMD EPYC).", "a search for a step's saddles with the learned potential PET-MAD, 2 runs (163 to 173 atoms): 6,516 to 7,291 s each on 16 vCPUs (AMD EPYC, Intel Xeon).", "a search for a fragment's poses among spectators with the learned potential PET-MAD (173 atoms): 1,649 s on 16 vCPUs (AMD EPYC).", "rev-vdW-DF2 search for a saddle and its ends in our DFT code, with the learned potential PET-MAD choosing the steps (173 atoms): 6,320 s on 16 vCPUs (AMD EPYC).", "r²SCAN+rVV10 single point on a slab in our DFT code, with a search for lower electronic states, 2 runs (130 to 173 atoms): 261 to 489 s each on 16 vCPUs (AMD EPYC, Intel Xeon).", "optB88-vdW single point on a slab in our DFT code, with a search for lower electronic states, 2 runs (130 to 173 atoms): 123 to 151 s each on 16 vCPUs (AMD EPYC).", "RPBE single point on a slab in our DFT code, with a search for lower electronic states, 2 runs (130 to 173 atoms): 80 to 86 s each on 16 vCPUs (AMD EPYC).", "rev-vdW-DF2 force constants of an adsorbate by finite differences in our DFT code, 8 runs (173 atoms): 1,588 to 2,776 s each on 16 vCPUs (AMD EPYC, Intel Xeon)."]}